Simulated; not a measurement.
{"formula": "AgAu3", "space_group": "Pm-3m", "property": "optical response and colour of a metal", "method": {"name": "r²SCAN", "program": "dft", "known_error": "In our tests on 21 metals, its reflectance near 633 nm missed the measured one by 4 percentage points in the median, but by 19 to 28 in copper, TiN and AuAl₂, and in an earlier test by 38 in VN."}, "notes": ["The spectrum is that of independent particles, without local fields or spin–orbit coupling. The free electrons' damping isn't calculated, but taken as 0.1 eV. The transitions between bands are smeared by 0.1 eV, and their lifetimes, which would smooth peaks and dips, are left out.", "A reflectance is a flat surface's at normal incidence, and the colour is that of its mirror reflection in daylight. They and ε are means over polarisations. The film is free-standing and has that mean ε, and the sunlight is AM1.5G. The sphere is far smaller than the wavelength, and a value for a range is a mean over photon energy. The dip is the lowest clear local minimum from 390 to 750 nm, and its place is only rough.", "r²SCAN puts the filled d bands of Ag and Au too high, so any transitions from them begin too low, in a true metal by some tenths of an eV.", "The lowest plasmon is taken as the first energy at which ε₁ rises through zero with an ε₂ under 2, or under 5 if that zero is sharp. The strongest peak of energy loss can lie far higher. Over 8 eV ε₁ often grazes zero, so the plasmon can be many eV wide, and another zero could have counted. Its energy hasn't been tested against measurement."], "values": {"unscreened_plasma_energy_of_free_electrons_eV": 8.29, "lowest_plasmon_eV": 21.37, "interband_onset_eV": null, "reflectance_percent": {"450 nm": 39, "550 nm": 73, "633 nm": 93, "650 nm": 93}, "permittivity_at_633_nm": {"ε1": -13, "ε2": 1.9}, "dip_in_reflectance": {"wavelength_nm": 460, "reflectance_percent": 38}, "interband_ε2": {"0.5 eV": 51, "0.75 eV": 13, "1 eV": 5.2, "1.25 eV": 2.8, "1.5 eV": 1.9, "2 eV": 1.0, "3 eV": 7.9, "5 eV": 4.2}, "plasmonic_quality_−ε1/ε2_at_633_nm": 6.7, "colour_CIELAB": {"L*": 88, "a*": 9, "b*": 32, "C*": 34}, "sunlight_absorbed_by_an_opaque_piece_percent": 18, "daylight_through_a_10_nm_film_percent": 63, "absorption_of_a_small_sphere_in_water_um2_per_um3": {"400 to 700 nm": 34, "700 to 1350 nm": 0.74}, "mean_interband_ε2_from_800_to_2500_nm": 10}, "structure": {"cell": {"a": 4.116}, "sites": [["Ag", "1a", 0, 0, 0], ["Au", "3c", 0, 0.5, 0.5]], "relaxed_in": "r²SCAN", "starting_structure": "a calculated one from the Materials Project"}, "ground_state": {"method": "r²SCAN", "program": "dft", "energy_above_hull_meV_per_atom": 0, "magnetic_order": "none"}, "notes_on_the_results": {"notes": ["The mean ε₁ first rises through zero at 5.63 eV, but with an ε₂ of 3.9 that is too damped to count as a plasmon. With such a loss a zero counts only if its width is under a fifth of its energy, and this one's width is more than that energy. The lowest zero that is sharp, or has little loss, is the plasmon at 21.37 eV.", "Up to 8 eV, the mean ε₂ of the transitions between bands has a local peak of 8.5 at 3.2 eV. It is already over 1 at 0.3 eV, the lowest energy that is looked at, so no onset is given. A clear window, in which it stays under 1 just above the plasmon, is looked for only where the plasmon lies under 5 eV.", "Between 0.5 and 5 eV, a small sphere of it in water absorbs with its most prominent peak at 2.34 eV, where its cross-section for each volume is 69 μm² per μm³ and ε is −4.3 + 3.5i. By 5 eV that cross-section has risen further, to 83. The sphere's plasmon needs ε₁ near −3.5 and a small ε₂."]}, "run_times": {"this_property": ["r²SCAN single point with independent-particle optics (4 atoms, 864 k-points, 62 bands, k·p interpolation between the k-points): 35 s on 4 vCPUs (Intel Xeon)."]}}